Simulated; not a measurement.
{"formula": "SrHf(BO3)2", "space_group": "R-3", "property": "elastic stiffness", "method": {"name": "r²SCAN, from the stresses under strains of about 1% with the atoms relaxed, at 0 K", "program": "dft", "known_error": "In our tests of r²SCAN on semiconductors and insulators without moments, the bulk modulus was typically 6% from the measured one (167 crystals), and the shear modulus 4%, mostly too high (57)."}, "notes": ["The constants are the independent ones, in Voigt's notation, with x along a and y in the plane of a and b.", "The first three moduli are a polycrystal's, as Hill's means of Reuss's and Voigt's bounds, and they give the sound speeds and the Debye temperature. The hydrostatic bulk modulus is a single crystal's, in the limit of zero pressure. The minimum conductivity is Cahill's estimate of what vibrations alone would carry in the same solid fully disordered, at high temperature, and isn't the crystal's.", "An elastically stable crystal can still have unstable vibrations.", "The values leave out spin–orbit coupling.", "The remaining notes are on the crystal's structure and ground state.", "The gap in r²SCAN is typically 20 to 30% too narrow, by our tests."], "caution": "Some of these results are doubtful; see the notes after them.", "values": {"bulk_modulus_GPa": 112, "shear_modulus_GPa": 50.7, "young_modulus_GPa": 132, "poisson_ratio": 0.3, "elastically_stable": true, "elastic_constants_GPa": {"C11": 255, "C12": 77.4, "C13": 76.9, "C33": 115, "C44": 37.1, "C14": 17.0, "C15": -14.5}, "density_g_per_cm3": 5.25, "hydrostatic_bulk_modulus_GPa": 104, "bulk_modulus_bounds_GPa": [104, 121], "shear_modulus_bounds_GPa": [42.5, 58.8], "universal_anisotropy_index": 2.1, "bulk_over_shear_modulus": 2.22, "young_moduli_along_x_y_z_GPa": [182, 182, 79.6], "linear_compressibilities_along_x_y_z_per_TPa": [1.45, 1.45, 6.75], "longitudinal_sound_speed_km_per_s": 5.85, "transverse_sound_speed_km_per_s": 3.11, "mean_sound_speed_km_per_s": 3.47, "debye_temperature_K": 450, "minimum_lattice_thermal_conductivity_W_per_m_K": 1.3}, "structure": {"cell": {"a": 5.033, "c": 16.597}, "sites": [["Sr", "3a", 0, 0, 0], ["Hf", "3b", 0, 0, 0.5], ["B", "6c", 0, 0, 0.2395], ["O", "18f", 0.0361, 0.4272, 0.9075]], "relaxed_in": "r²SCAN", "starting_structure": "a calculated one, made by putting other elements into a structure from the Materials Project or the Crystallography Open Database and relaxing it with the learned potential PET-OMat"}, "ground_state": {"method": "r²SCAN", "program": "dft", "energy_above_hull_meV_per_atom": 0, "magnetic_order": "none"}, "notes_on_the_results": {"notes": ["The crystal is so anisotropic that its polycrystal's shear modulus, and what follows from that, is only a rough guide."]}, "run_times": {"this_property": ["r²SCAN relaxation in a fixed cell for the elastic constants, 5 runs (10 atoms, 196 k-points): from 9 s (1 step) to 19 s (5 steps) on 16 vCPUs (AMD EPYC), summing to 81 s."]}}